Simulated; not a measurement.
{"formula": "LaScIr", "space_group": "P4/nmm", "property": "Bader charges", "method": {"name": "r²SCAN, with Bader's analysis of the density", "program": "our DFT code", "known_error": "In our tests on over 100 crystals, our DFT code's and VASP's mean charges of an element differed by 0.01 e in the median, and by about 0.3 e at most, in perchlorates, where our DFT code's match a calculation with all the electrons."}, "notes": ["A Bader charge is not an oxidation state: in a salt it's usually smaller, and in an alloy it also counts how the atoms share the space.", "Our own script averages the atoms' charges, and gives any maximum of the density on a bond between two like atoms of a non-metal or metalloid to those atoms.", "Electrons between the atoms, as in an electride, count as an atom's unless the density has a maximum there.", "The values leave out spin–orbit coupling."], "caution": "The crystal's structure or ground state is in some doubt; see the notes after the results.", "values": {"mean_charges_e": {"La": 1.14, "Sc": 1.45, "Ir": -2.59}, "mean_basin_volumes_Å3": {"La": 24.7, "Sc": 11.7, "Ir": 35.2}}, "structure": {"origin_choice": 2, "cell": {"a": 4.625, "c": 6.686}, "sites": [["La", "2c", 0.25, 0.25, 0.3733], ["Sc", "2a", 0.75, 0.25, 0], ["Ir", "2c", 0.25, 0.25, 0.7767]], "relaxed_in": "r²SCAN", "starting_structure": "a calculated one from the Alexandria database"}, "ground_state": {"method": "r²SCAN", "program": "our DFT code", "energy_above_hull_meV_per_atom": 8, "magnetic_order": "none"}, "notes_on_the_results": {"notes": ["The remaining notes are on the crystal's structure and ground state.", "Another structure of this formula, one built by analogy with a form of LaIrIn, in space group Pnma, lies 7 meV per atom below the crystal."]}, "run_times": {"this_property": ["Our DFT code, r²SCAN single point with Bader charges (6 atoms, 640 k-points): 21 s on 4 vCPUs (AMD EPYC)."]}}